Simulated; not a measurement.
{"formula": "C6H16Cl4N4Pt", "space_group": "P2_1/c", "property": "spin–orbit splittings at the band edges", "method": {"name": "r²SCAN with spin–orbit coupling", "program": "dft", "known_error": "In our tests on 11 semiconductors with no atom heavier than tellurium, r²SCAN's split-off energies were typically 5% under the measured ones (in Carrier and Wei, arXiv:cond-mat/0403409), while its gaps are usually too narrow, and its spin splittings have had only one test against measurement (Sakano et al., arXiv:1205.3005)."}, "notes": ["The bands, and so the gap, were made self-consistent with spin–orbit coupling, with no atom moved.", "The crystal has an inversion, which with time reversal keeps every level twofold, so no band's spins are split.", "The remaining notes are on the crystal's structure and ground state.", "In a crystal of molecules, the gap in r²SCAN+rVV10 was typically 35 to 45% narrower than by G₀W₀ in our tests."], "structure": {"cell": {"a": 6.275, "b": 11.597, "c": 9.162, "beta": 95.68}, "sites": [["N", "4e", 0.0368, 0.2157, 0.6127], ["N", "4e", 0.217, 0.1307, 0.0189], ["H", "4e", 0.047, 0.1371, 0.6606], ["H", "4e", 0.0935, 0.7357, 0.3745], ["H", "4e", 0.2787, 0.0776, 0.3825], ["H", "4e", 0.3615, 0.1076, 0.987], ["H", "4e", 0.4016, 0.1228, 0.6488], ["H", "4e", 0.4275, 0.1974, 0.3294], ["H", "4e", 0.4384, 0.5795, 0.0831], ["H", "4e", 0.4547, 0.7424, 0.9089], ["Pt", "2a", 0, 0, 0], ["C", "4e", 0.2094, 0.2369, 0.0657], ["C", "4e", 0.4045, 0.1884, 0.5635], ["C", "4e", 0.4174, 0.1321, 0.414], ["Cl", "4e", 0.1402, 0.5435, 0.2798], ["Cl", "4e", 0.2615, 0.6154, 0.6254]], "relaxed_in": "r²SCAN+rVV10", "starting_structure": "a measured one from the Crystallography Open Database"}, "values": {"r²SCAN_gap_without_the_coupling_eV": 2.06, "r²SCAN_gap_with_the_coupling_eV": 2.08, "valence_top_at": "Γ", "conduction_bottom_at": "Γ", "valence_spin_splitting_meV": 0, "valence_spin_splitting_coefficient_α_eV_Å": 0, "conduction_spin_splitting_meV": 0, "conduction_spin_splitting_coefficient_α_eV_Å": 0}, "ground_state": {"method": "r²SCAN+rVV10", "program": "dft", "energy_above_hull_meV_per_atom": 189, "magnetic_order": "none"}, "notes_on_the_results": {"notes": ["Without the coupling, neither edge is a threefold level that lies clear of the other bands, so no split-off energy is given."]}, "run_times": {"this_property": ["r²SCAN single point, 2 runs (62 atoms): 6 s (12 k-points) and 13 s (60 k-points) on 16 vCPUs (AMD EPYC).", "r²SCAN single point with band energies, 2 runs (62 atoms, 12 k-points): 9 s (bands at 5 k-points) and 19 s (bands at 63 k-points) on 16 vCPUs.", "r²SCAN+SOC single point with band energies (62 atoms, 12 k-points, with a search for the band edges over many further k-points): 59 s on 16 vCPUs (Intel Xeon).", "Together these used 28 vCPU-minutes."]}}